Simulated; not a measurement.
{"formula": "Ti3Mn2Si3", "space_group": "Cmcm", "property": "magnetic moments under pressure", "method": {"name": "r²SCAN, from cells of slightly less and more volume with the shape and atoms relaxed, at 0 K", "program": "dft", "known_error": "In our tests of r²SCAN on three strongly magnetic metals, the net moment's fall with pressure was within 12% of the measured one in two of them, but three times too small in YFe₂, and in 29 crystals whose d ln m/d ln V was 1 or more, another meta-GGA found no magnetic order in half, and typically differed by a factor of two in the rest."}, "notes": ["The remaining notes are on the crystal's structure and ground state.", "r²SCAN can give a metal moments that are too large, or that the real one lacks, and can choose the wrong order."], "structure": {"cell": {"a": 3.61, "b": 10.262, "c": 12.442}, "sites": [["Ti", "4c", 0, 0.1496, 0.25], ["Ti", "8f", 0, 0.4317, 0.1154], ["Mn", "8f", 0, 0.2716, 0.5841], ["Si", "4c", 0, 0.8501, 0.25], ["Si", "8f", 0, 0.0985, 0.0441]], "relaxed_in": "r²SCAN", "starting_structure": "a guess, made by putting other elements into a known structure and scaling its cell"}, "values": {"log_moment_slope_with_log_volume": 2.44, "hydrostatic_bulk_modulus_GPa": 124}, "ground_state": {"method": "r²SCAN", "program": "dft", "energy_above_hull_meV_per_atom": 86, "magnetic_order": "antiferromagnetic"}, "notes_on_the_results": {"notes": ["With 2% less and more volume (steps of 0.02 in ln V), and the shape and atoms relaxed, in the same magnetic order, the pressure changes by +2.60 and −2.38 GPa, which is a bulk modulus of 124 GPa. Each 1% of volume changes a by 0.45%, b by 0.32% and c by 0.23%.", "The integral of the spin density's size, which is 0.92 μB per atom, changes by −4.98% when squeezed and by +4.80% when stretched, so d ln m/d ln V is 2.44."]}, "run_times": {"this_property": ["r²SCAN relaxation in a fixed cell, 8 runs (32 atoms, 198 k-points, spin-polarised): from 36 s (2 steps) to 87 s (3 steps) on 16 vCPUs, summing to 7.2 min."]}}